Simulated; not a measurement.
{"formula": "Zr3AlO", "space_group": "Cmcm", "property": "Bader charges", "method": {"name": "r²SCAN, with Bader's analysis of the density", "program": "our DFT code", "known_error": "In our tests on over 100 crystals, our DFT code's and VASP's mean charges of an element differed by 0.01 e in the median, and by about 0.3 e at most, in perchlorates, where our DFT code's match a calculation with all the electrons."}, "notes": ["Sites are numbered by element in the order of the structure's list, and are given only where an element's atoms differ by 0.05 e or more.", "A Bader charge is not an oxidation state: in a salt it's usually smaller, and in an alloy it also counts how the atoms share the space.", "Our own script averages the atoms' charges, and gives any maximum of the density on a bond between two like atoms of a non-metal or metalloid to those atoms.", "Electrons between the atoms, as in an electride, count as an atom's unless the density has a maximum there."], "structure": {"cell": {"a": 3.388, "b": 11.424, "c": 8.91}, "sites": [["Zr", "4c", 0, 0.0462, 0.25], ["Zr", "8f", 0, 0.3673, 0.046], ["Al", "4c", 0, 0.7447, 0.25], ["O", "4a", 0, 0, 0]], "relaxed_in": "r²SCAN", "starting_structure": "a calculated one from the Alexandria database"}, "values": {"mean_charges_e": {"Zr": 1.0, "Al": -1.51, "O": -1.49}, "charges_of_unlike_sites_e": {"Zr1": 0.91, "Zr2": 1.05}, "mean_basin_volumes_Å3": {"Zr": 17.2, "Al": 23.7, "O": 10.8}}, "ground_state": {"method": "r²SCAN", "program": "our DFT code", "energy_above_hull_meV_per_atom": 3, "magnetic_order": "none"}, "run_times": {"this_property": ["Our DFT code, r²SCAN single point with Bader charges (10 atoms, 576 k-points): 28 s on 4 vCPUs (AMD EPYC)."]}}